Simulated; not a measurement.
{"formula": "Tl2SrV3F12", "space_group": "C2/m", "property": "band gap", "method": {"name": "HSE06, without phonons or spin–orbit coupling", "program": "dft", "known_error": "In our tests HSE06 and r²SCAN disagreed on which magnets are half-metals, as on Co₂MnSi and Co₂FeSi, and we have no test of one spin's gap against measurement."}, "notes": ["HSE06 exaggerates a metal's splitting of the spins, and can make a half-metal of one that really has no such gap, or no moments.", "The calculation keeps the crystal's symmetry, so it could miss a gap that needs orbitals or charges to order, or atoms to pair.", "The remaining notes are on the crystal's structure and ground state.", "r²SCAN+U can choose the wrong magnetic order, or give one to a crystal that really has none.", "With a U, an order of the d orbitals can distort a crystal far more than it really does."], "caution": "The crystal's structure or ground state is in some doubt; see the notes after the results.", "structure": {"cell": {"a": 12.798, "b": 7.488, "c": 6.967, "beta": 122.92}, "sites": [["Tl", "4i", 0.3573, 0, 0.5829], ["Sr", "2a", 0, 0, 0], ["V", "2c", 0, 0, 0.5], ["V", "4e", 0.25, 0.25, 0], ["F", "4i", 0.1341, 0, 0.4615], ["F", "4i", 0.3071, 0, 0.0532], ["F", "8j", 0.0736, 0.1787, 0.7453], ["F", "8j", 0.1816, 0.2114, 0.1934]], "relaxed_in": "r²SCAN+U (U = 1 eV on V)", "starting_structure": "a calculated one from the Alexandria database"}, "values": {"band_gap_eV": 0.0, "gap_of_one_spin_eV": 3.66, "sizes_of_the_largest_moments_within_atomic_spheres_μB": {"V": 1.89}}, "ground_state": {"method": "r²SCAN+U", "program": "dft", "energy_above_hull_meV_per_atom": 11, "band_gap_eV": 0.0, "band_gap_with_spin_orbit_eV": 0.0, "magnetic_order": "ferrimagnetic", "kind_of_order_is_decided_in_this_method": false}, "notes_on_the_results": {"notes": ["The bands touch, cross or nearly do, so any gap is under 0.05 eV.", "The band edges aren't followed once the gap has closed, so how far the bands overlap or have crossed is unknown.", "It is a half-metal in HSE06: the minority spin has a gap of 3.66 eV, with the Fermi level about 2.9 eV above the gap's lower edge.", "In r²SCAN+U it is a half-metal too.", "The remaining notes are on the crystal's structure and ground state.", "The crystal's relaxation moved far from the starting structure.", "The crystal's relaxation began in space group R-3m with 18 atoms in the primitive cell, and didn't keep that symmetry.", "The magnetic order is undecided, since the lowest states are too close to rank with confidence.", "Against the structure on which the magnetic orders were first compared, the lowest one's relaxation strains the crystal by up to 4.6% and shifts atoms by up to 0.62 Å.", "The ground state's Fermi level lies about 0.3 eV above a gap of about 0.5 eV, with 1 electron between them for every 18 atoms, and about 0.3 eV below a gap of about 1.0 eV, with 2 holes between them for every 18 atoms.", "The crystal comes out as a metal with its U, which suits insulators: a U favours moments, and an order of charges or orbitals that would open a gap can be missed."]}, "run_times": {"this_property": ["HSE06 single point with band energies, 2 runs (18 atoms, 60 k-points, bands at 7 k-points, spin-polarised): 1.7 to 2.0 min each on 16 vCPUs (Intel Xeon).", "PBEsol+U single point, 2 runs (18 atoms, 12 k-points, spin-polarised): 16 to 17 s each on 4 vCPUs (Intel Xeon).", "PBEsol+U search for the lowest filling of the orbitals (18 atoms, 12 k-points, spin-polarised, light settings): 1.7 min on 4 vCPUs (Intel Xeon).", "Together these used 69 vCPU-minutes."]}}